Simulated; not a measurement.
{"formula": "Ba3SrPd", "space_group": "Pmn2_1", "property": "relaxed structure and formation energy", "method": {"name": "r²SCAN+rVV10", "program": "dft", "known_error": "On layered crystals in our tests, it missed measured formation enthalpies by 0.08 eV per atom and volumes by 1.9% on average. Its competing phases and elements may have used any of our builds. Put on one zero, their energies agreed within 0.13 meV per atom in nine of ten, but about one magnetic run in fifty ended in another state."}, "notes": ["A learned potential took the relaxation's first steps, and DFT finished it. No distortion of lower symmetry was looked for, except any that an order of spins or orbitals brings, so the crystal may be unstable against one.", "The hull is built from a list of measured and predicted phases of these elements, in the same method. Most of those were relaxed by a learned potential and then loosely by DFT, which in a few left the potential's cell as it was.", "In our tests the cohesive energies of 22 transition metals missed by 0.4 eV per atom on average, and a compound carries its elements' errors in proportion.", "The states at the Fermi level are averaged over about 0.1 eV.", "A label such as Ba1 counts that element's sites, in the structure's order.", "Our list of phases has no other structure of this formula, so none was compared.", "r²SCAN+rVV10 can give a metal moments that are too large, or that the real one lacks, and can choose the wrong order."], "caution": "Some of these results are doubtful; see the notes after them.", "values": {"formation_energy_eV_per_atom": -0.262, "energy_above_hull_meV_per_atom": 10, "cohesive_energy_eV_per_atom": 2.88, "band_gap_eV": 0.0, "states_at_fermi_level_per_eV_per_atom": 0.49, "unenhanced_sommerfeld_coefficient_mJ_per_K2_per_mol_of_atoms": 1.16, "density_g_per_cm3": 3.94, "volume_Å3_per_atom": 51.04, "magnetic_order": "ferromagnetic", "kind_of_order_is_decided_in_this_method": false, "net_moment_μB_per_formula_unit": 0.31, "dimensions_of_bonding": 2, "is_polar": true, "nearest_neighbours_Å": {"Sr–Pd": 3.05, "Ba–Pd": 3.12}, "neighbours": {"Ba1": "1 Pd at 3.12 Å", "Ba2": "2 Pd at 3.16 and 3.17 Å (132° apart)", "Sr": "1 Pd at 3.05 Å", "Pd": "1 Sr at 3.05 Å and 5 Ba (1 at 3.12, 2 at 3.16 and 2 at 3.17 Å)"}, "lowest_mixture_of_other_formulas": [{"formula": "Ba2SrPd", "space_group": "Immm", "share_of_atoms": 0.698, "formation_energy_eV_per_atom": -0.337, "structure_is_from": "Alexandria"}, {"formula": "Ba13Sr2", "space_group": "P-1", "share_of_atoms": 0.192, "formation_energy_eV_per_atom": -0.021, "structure_is_from": "Alexandria"}, {"formula": "Ba10Pd3", "space_group": "C2", "share_of_atoms": 0.111, "formation_energy_eV_per_atom": -0.3, "structure_is_from": "our own calculations"}], "energy_above_that_mixture_meV_per_atom": 10}, "structure": {"cell": {"a": 8.919, "b": 7.744, "c": 7.389}, "sites": [["Ba", "2a", 0, 0.1705, 0], ["Ba", "4b", 0.2486, 0.3347, 0.49], ["Sr", "2a", 0, 0.8192, 0.4834], ["Pd", "2a", 0, 0.5021, 0.2388]], "relaxed_in": "r²SCAN+rVV10", "before_relaxation": {"source": "a calculated one from the Alexandria database", "space_group": "Pmn2_1", "cell": {"a": 9.024, "b": 7.794, "c": 7.438}, "sites": [["Ba", "2a", 0, 0.1713, 0], ["Ba", "4b", 0.2493, 0.3325, 0.4915], ["Sr", "2a", 0, 0.8175, 0.4847], ["Pd", "2a", 0, 0.5028, 0.2419]]}}, "notes_on_the_results": {"notes": ["The strongest bonds, judged by their lengths, form layers, and the shortest contact between those is Ba–Sr at 4.49 Å.", "The formation energy is relative to bcc Ba, fcc Sr (ferromagnetic in r²SCAN+rVV10, unlike the real metal; the moments lower that metal by about 8 meV per Sr atom) and fcc Pd (ferromagnetic in r²SCAN+rVV10, unlike the real metal; the moments lower that metal by about 10 meV per Pd atom).", "The relaxed crystal is itself among the listed phases, one from Alexandria.", "The magnetic order is undecided, since no order with opposed spins was tried.", "The Ba–Sr contact of 4.49 Å isn't counted as a bond, but is at most 5% longer than the mean of the bonds in the metals Ba and Sr, so the crystal's bonding may well be three-dimensional after all."]}, "run_times": {"relaxation_and_ground_state": ["The learned potential PET-MAD, first guess at the structure, which DFT may not use (10 atoms): 16 s on 4 vCPUs (AMD EPYC).", "r²SCAN+rVV10 single point, 2 runs (10 atoms): 34 s (72 k-points, light settings) and 64 s (3×3×3 k-mesh, spin-polarised) on 4 vCPUs.", "r²SCAN+rVV10 single point, 2 runs (10 atoms, 72 k-points, spin-polarised, light settings): 25 to 29 s each on 16 vCPUs (AMD EPYC).", "r²SCAN+rVV10 relaxation, 4 runs (10 atoms): from 19 s (200 k-points, 2 steps) to 1.7 min (96 k-points, spin-polarised, 4 steps) on 16 vCPUs (AMD EPYC), summing to 3.6 min.", "r²SCAN+rVV10 single point with band energies (10 atoms, 200 k-points, bands at 114 k-points, spin-polarised): 95 s on 16 vCPUs (AMD EPYC).", "Together these used 1.7 vCPU-hours."]}}